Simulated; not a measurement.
{"formula": "ZnBeI4", "space_group": "I222", "property": "orbital make-up of the electronic states", "method": {"name": "r²SCAN+rVV10, with Löwdin's projections of the states", "program": "our DFT code", "known_error": "In our tests on 61 crystals, our DFT code and VASP agreed within 0.05 eV on a centre and 1 point on a share nine times in ten, but another choice of orbitals often changes a share by 10 to 60% of itself, and typically moves a centre by 0.1 eV, or by 0.3 for an early metal's d and 0.7 for a metal's p."}, "notes": ["Our DFT code projects the states on free atoms' orbitals, made orthogonal by Löwdin's method, and our own script averages over energy, so counts and shares are approximate.", "A shell's centre is the mean energy of the middle 80% of its filled states, over all its element's atoms, and its marks are the means around their 10% and 90% points. Its count includes its share of the bonds, so a formally empty shell has one too.", "In our tests against measurement (in arXiv:1505.05245 and arXiv:2007.11150), r²SCAN put the d states of Zn and Cd 1.6 to 3.2 eV too high.", "Energies are from the valence-band top, and states are counted down to −17 eV. A shell may have gaps between its marks, so its centre is a mean and needn't be a level. Weight in a distant band can pull a mark far out, and the centre too.", "The shares of the highest filled and the lowest empty state are means over any states that are degenerate with them. Those within 0.3 eV can differ, since a flatter band nearby can outweigh that state.", "These states are calculated without spin–orbit coupling, which would split I 5p.", "The remaining notes are on the crystal's structure and ground state.", "The gap of a halide in r²SCAN+rVV10 is typically 25 to 35% too narrow, by our tests.", "With spin–orbit coupling a gap in r²SCAN+rVV10 is usually too narrow, so it needn't be nearer the real one than the gap without."], "caution": "Some of these results are doubtful; see the notes after them.", "values": {"filled_shells": {"Zn 3d": {"electrons_per_atom": 10.0, "centre_eV": -6.2, "lower_mark_eV": -6.3, "upper_mark_eV": -6.1}, "I 5p": {"electrons_per_atom": 5.3, "centre_eV": -1.61, "lower_mark_eV": -3.7, "upper_mark_eV": -0.3}}, "shares_within_0.3_eV_of_the_valence_band_top_percent": {"I 5p": 98, "Zn 3d": 1, "the rest": 1}, "shares_within_0.3_eV_of_the_conduction_band_bottom_percent": {"I 5p": 30, "the rest": 70}, "shares_of_the_highest_filled_state_percent": {"I 5p": 98, "Zn 3d": 1, "the rest": 1}, "shares_of_the_lowest_empty_state_percent": {"I 5p": 31, "the rest": 69}}, "structure": {"cell": {"a": 6.323, "b": 6.067, "c": 11.266}, "sites": [["Zn", "2a", 0, 0, 0], ["Be", "2b", 0.5, 0, 0], ["I", "8k", 0.2285, 0.27, 0.3771]], "relaxed_in": "r²SCAN+rVV10", "starting_structure": "a calculated one from the Open Quantum Materials Database"}, "ground_state": {"method": "r²SCAN+rVV10", "program": "our DFT code", "energy_above_hull_meV_per_atom": 26, "magnetic_order": "none"}, "notes_on_the_results": {"notes": ["The rest of the states lies in shells that aren't named, such as most elements' outer s, or in no orbital, as between the atoms. At the conduction-band bottom it is so large that the named shells are a poor description. Most metals' empty p shells aren't projected on, so their neighbours' counts and shares take in part of that weight."]}, "run_times": {"this_property": ["Our DFT code, r²SCAN+rVV10 single point with density of states (6 atoms, 5×5×5 k-mesh, 11×11×11 k-mesh for the density of states): 45 s on 16 vCPUs (AMD EPYC)."]}}